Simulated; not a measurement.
{"formula": "LaScIn", "space_group": "P4/nmm", "property": "altermagnetism and spin splitting", "method": {"name": "r²SCAN", "program": "dft", "known_error": "Its classing of a given order agreed with a second analysis for all 137 antiferromagnets in our tests, so it is as sure as the calculated order and structure."}, "notes": ["The remaining notes are on the crystal's structure and ground state.", "r²SCAN can give a metal moments that are too large, or that the real one lacks, and can choose the wrong order."], "values": {"is_altermagnet": false, "largest_spin_moment_within_a_sphere_μB": 0.45}, "structure": {"origin_choice": 2, "cell": {"a": 3.673, "c": 12.852}, "sites": [["La", "2c", 0.25, 0.25, 0.13], ["Sc", "2c", 0.25, 0.25, 0.4276], ["In", "2c", 0.25, 0.25, 0.6961]], "relaxed_in": "r²SCAN", "starting_structure": "a calculated one from the Alexandria database"}, "ground_state": {"method": "r²SCAN", "program": "dft", "energy_above_hull_meV_per_atom": 104, "magnetic_order": "antiferromagnetic"}, "notes_on_the_results": {"notes": ["In the calculated order, spins are parallel out to 11.02 Å, and opposed in all of the Sc–Sc pairs at 11.29 Å and in none at 11.62 Å. The real crystal's pattern can be another.", "It isn't an altermagnet, since a translation takes one spin's atoms to the other's, which makes the two spins' bands the same at every k-point. None of the orders that were searched is one."]}}